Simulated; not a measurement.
{"film": "amorphous In–Zn oxide (In:Zn = 5:1)", "defect": "one added H", "method": "Plane-wave PAW DFT in VASP 6.6.1, with the potentials In_d, Ga_d_GW, Zn, O and H, at 450 eV, in a periodic amorphous cell of about 72 metal atoms, made self-consistent at the one k-point (¼, ¼, ¼). Each run begins with a rough one in PBEsol, which in a charged cell gives a BRMIX warning, as it starts from neutral atoms. Every run is a single point at a structure that r²SCAN relaxed in our DFT code, in a cell that a learned potential had quenched. A defect's structure is a minimum from a search about one site. It needn't be the lowest there, nor its charge the stable one. The cell has one defect for about 100 O, and a uniform background cancels any charge. Its O are matched to the perfect film's by the least movement, which also names any vacant site, and a distance from the defect is from the nearest of that site and its H. r²SCAN and LAK are meta-GGAs, and HSE06 is a screened hybrid. A quadrupole coupling, as NMR sees it, is C_Q = eQV_zz/h, where V_zz is the largest principal value in size of the electric field gradient at the nucleus, with the atoms at rest and no spin. η is that tensor's asymmetry, from 0 to 1, and near 1 the sign of C_Q means little. Q is 2.85783 for ²H, −25.58 for ¹⁷O, 772 for ¹¹⁵In, 107 for ⁷¹Ga and 122 for ⁶⁷Zn, in mb (Pyykkö, Mol. Phys. 116, 1328, 2018), the last good to 8%. The cores are frozen, so their polarisation is left out. The atoms described are any H, any hydroxyl's O, the nearest metal to any H on metal and, where electrons are trapped, the nearby metal or pair of metals whose spheres gain most s electrons in r²SCAN. Beside an H, those must also match the metals that hold the electrons in our DFT code. If that leaves no O or no metal, the most changed one is added, which is that within 4 Å whose 1s level the defect moves most, up or down. In, Ga and Zn count as bonded to O within 2.65, 2.35 and 2.5 Å, and to H within 2.45, 2.2 and 2.25, and H to O within 1.3.", "film's_making": "The film is modelled by 7 cubic, periodic and stoichiometric cells of 174 atoms, with no surface and no hydrogen of their own. A learned potential cooled each from a melt, at 30 K/ps from 1,900 to 700 K, at no pressure. Most compositions were cooled more slowly, but those like this one then tend to crystallise. 1 more of this film's cells was dropped for beginning to crystallise. r²SCAN relaxed the cells to zero pressure, though a cube keeps a shear stress of about 1 GPa, and aged them: it put a vacancy (neutral, and +2) or a proton at each O, or a hydride beside each metal atom, relaxed, undid that and relaxed again, and kept any form that was over 0.04 eV lower with no O–O or metal–metal bond. A wider search can still find lower ones. A sputtered or ALD film isn't made so, and its structure may differ.", "known_errors": "Against PySCF's r²SCAN with all electrons in 11 small molecules, the gradients at In, Ga and Zn were on average 10 to 12% too small with the usual potentials, and 2 to 4% with semicore ones, which free the next s and p shells. With either they were about 4% too small at O, and 3% too large at H. In four cells of amorphous InGaZnO₄, semicore potentials raised In's by 10%, Ga's by 9% and Zn's by 4%. No value here is corrected for that. In five defects' cells with the usual potentials, a cutoff of 600 eV or four k-points moved an element's in r²SCAN by under 1% on average. No larger cell was tried, and no second code has repeated a film.", "lab_check": "Against seven measured couplings of Zn, Ga and O in crystalline oxides and hydroxides, r²SCAN's median miss was 20%, which misses our bar of 15%, LAK's 20% and HSE06's 18%. r²SCAN's were 20 to 26% too small at three Ga, 43% at the one Zn, and up to 17% too large at three O. With semicore potentials, which we tried afterwards, its median miss was 18%. We found none at In or H, or in a film.", "series": "Quadrupole couplings: added H atoms in amorphous In–Zn oxide (In:Zn = 5:1)", "cell": {"name": "cell 6, site 101", "atoms_with_no_defect": "In60 Zn12 O102", "side_Å": 13.24, "film's_density_g/cm³": 6.63}, "charge": "+1", "hydrogen_is": "a hydroxyl", "atoms_within_4_Å_of_the_defect_or_described_below,_by_their_numbers_in_this_cell,_xyz_in_Å": "H 174: 0.00 0.00 0.00; O 120: 0.68 -0.37 0.61; O 138: -1.33 0.91 -0.95; O 97: -1.16 1.07 2.08; In 36: 0.93 1.33 2.06; In 41: -0.48 -1.62 2.08; In 19: 2.18 -1.52 -0.46; O 147: -1.94 -1.79 0.59; O 101: 1.19 -0.94 -2.24; In 48: 0.04 0.78 -2.69; In 9: -2.38 -0.85 -1.30; In 35: -2.04 2.26 0.56; O 137: 1.00 2.35 -1.78; O 140: 0.94 -0.49 3.32; O 82: 1.64 2.96 0.91; O 117: 3.47 0.36 -0.62; O 99: 1.33 -3.42 -0.97; In 56: 2.95 2.38 -1.08; O 77: -1.90 -0.20 -3.49; O 106: -1.70 -2.62 -2.47; O 111: 3.17 1.05 2.19", "nuclei": [{"nucleus": "²H of atom 174", "is": "a hydroxyl's H", "neighbours_(and_how_many_O_each_metal_has)": "nearest O at 0.987 and 1.87 Å; its O has In at 2.17 Å (6 O), In at 2.25 Å (6 O), In at 2.25 Å (5 O)", "C_Q_MHz": {"r²SCAN": 0.228, "LAK": 0.227, "HSE06": 0.229}, "η": {"r²SCAN": 0.02, "LAK": 0.03, "HSE06": 0.02}}, {"nucleus": "¹⁷O of atom 120", "is": "a hydroxyl's O", "neighbours_(and_how_many_O_each_metal_has)": "In at 2.17 Å (6 O), In at 2.25 Å (6 O), In at 2.25 Å (5 O); H at 0.987 Å", "from_the_defect_Å": 0.99, "in_the_perfect_film": "In at 2.06 Å (6 O), In at 2.07 Å (5 O), In at 2.13 Å (5 O)", "moved_from_there_Å": 0.25, "in_the_perfect_film_in_r²SCAN": {"C_Q_MHz": 3.83, "η": 0.17}, "C_Q_MHz": {"r²SCAN": -5.08, "LAK": -5.38, "HSE06": -5.05}, "η": {"r²SCAN": 0.28, "LAK": 0.25, "HSE06": 0.29}}, {"nucleus": "¹¹⁵In of atom 19", "is": "the most changed metal within 4 Å", "neighbours": "O at 2.12, 2.14, 2.16, 2.17, 2.19 and 2.28 Å; nearest metal In at 3.13 Å", "from_the_defect_Å": 2.7, "in_the_perfect_film": "O at 2.06, 2.14, 2.17, 2.21, 2.22 and 2.30 Å; nearest metal In at 3.12 Å", "moved_from_there_Å": 0.05, "in_the_perfect_film_in_r²SCAN": {"C_Q_MHz": -143, "η": 0.87}, "C_Q_MHz": {"r²SCAN": -110, "LAK": -109, "HSE06": -116}, "η": {"r²SCAN": 0.79, "LAK": 0.77, "HSE06": 0.76}}], "other_atoms_within_4_Å": {"columns": "the atom (and its neighbours), its distance from the defect in Å, C_Q in MHz in the perfect film in r²SCAN, the same here in r²SCAN, LAK and HSE06, and η here in r²SCAN", "rows": ["O 138 (In3, was In4) 1.87 4.00 4.09 3.82 4.36 0.70", "O 97 (In3) 2.61 4.86 4.74 4.34 5.02 0.69", "In 36 (6 O, was 5 O) 2.62 -229 -195 -193 -207 0.86", "In 41 (5 O) 2.68 145 166 166 174 0.41", "O 147 (In3) 2.70 4.75 4.80 4.34 5.14 0.26", "O 101 (In3) 2.71 3.07 3.15 2.86 3.39 0.46", "In 48 (6 O) 2.81 -156 -139 -138 -145 0.57", "In 9 (5 O) 2.84 -206 -200 -197 -214 0.45", "In 35 (5 O) 3.10 222 218 214 227 0.68", "O 137 (In3) 3.11 5.11 5.09 4.64 5.43 0.27", "O 140 (In4) 3.48 -2.13 -1.86 -1.75 -1.94 0.94", "O 82 (In4) 3.50 -3.16 -2.52 -2.45 -2.58 0.31", "O 117 (In4) 3.55 1.37 1.43 1.32 1.54 0.54", "O 99 (In3) 3.79 5.63 5.82 5.35 6.13 0.24", "In 56 (6 O) 3.94 -233 -240 -238 -254 0.63", "O 77 (In3Zn) 3.98 4.19 4.10 3.86 4.33 0.60", "O 106 (In3Zn) 3.98 2.48 2.35 2.23 2.52 0.30", "O 111 (In4) 3.99 3.86 4.48 4.23 4.72 0.21"]}, "run_times": ["r²SCAN ground state, with core levels and field gradients, in VASP, 2 runs (174 to 175 atoms): 584 to 717 s each on 16 vCPUs (AMD EPYC).", "LAK ground state, with core levels and field gradients, in VASP (175 atoms): 592 s on 16 vCPUs (AMD EPYC).", "HSE06 ground state, with core levels and field gradients, in VASP (175 atoms): 2,009 s on 16 vCPUs (Intel Xeon)."]}